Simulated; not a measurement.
{"formula": "Ni5Ga", "space_group": "Cmmm", "property": "magnetocrystalline anisotropy and orbital moments", "method": {"name": "r²SCAN with spin–orbit coupling, in the projected form, by second variation, summed by tetrahedra", "program": "dft", "known_error": "On 20 ferromagnetic metals in our tests, given their measured structures and orders, it had the measured easy direction for 16 and the anisotropy constant within a factor of two for 10, but another order can reverse its sign. r²SCAN has no unique form for spins that can tilt. On 60 random magnets with small cells, in the DFT code but with smearing, older PAW data and coarser k-meshes, the spin–orbit part in its multicollinear form, which we trust less, differed from the projected form's by a median of 21%, and had the other sign for 6. In the projected form, second variation came within 10% of self-consistent runs for 56 of the 58 of those that had both."}, "notes": ["The anisotropy field is 2K/M, the magnetic hardness is √(K/μ₀M²), and the bound on the energy product is for a coercivity as large as that field.", "The anisotropy is for 0 K, and includes the dipolar energy. We haven't tested the orbital moments against measurements.", "An element's sites are numbered as they come in the structure.", "The remaining notes are on the crystal's structure and ground state.", "r²SCAN can give a metal moments that are too large, or that the real one lacks, and can choose the wrong order."], "values": {"anisotropy_constant_MJ_per_m3": 0.084, "anisotropy_energy_meV_per_magnetic_atom": 0.0068, "easy_axis": "b", "hard_axis": "a", "direction_is_clear_of_the_k_point_error": true, "anisotropy_field_T": 0.51, "magnetic_hardness_parameter": 0.78, "bound_on_the_energy_product_kJ_per_m3": 34, "spin_magnetisation_T": 0.42, "orbital_moments_μB": {"spins along b": {"Ni1": 0.019, "Ni2": 0.036, "Ni3": 0.042}, "spins along c": {"Ni1": 0.023, "Ni2": 0.028, "Ni3": 0.04}}}, "structure": {"cell": {"a": 3.543, "b": 10.493, "c": 3.513}, "sites": [["Ni", "2a", 0, 0, 0], ["Ni", "4i", 0, 0.3307, 0], ["Ni", "4j", 0, 0.1678, 0.5], ["Ga", "2c", 0.5, 0, 0.5]], "relaxed_in": "r²SCAN", "starting_structure": "a calculated one from the Alexandria database"}, "ground_state": {"method": "r²SCAN", "program": "dft", "energy_above_hull_meV_per_atom": 17, "magnetic_order": "ferromagnetic"}, "notes_on_the_results": {"notes": ["Spin–orbit coupling is added to the collinear state by second variation. In r²SCAN the spin moments within atomic spheres are Ni1 0.47, Ni2 0.51, Ni3 0.57, Ga −0.03 μB.", "The easiest direction is b. Spins along c cost 0.0068 meV per magnetic atom more, and along a, the hardest, 0.0573. The barrier between the first two is K = 0.084 MJ/m³, to within about 0.037 from the k-points and how they are summed.", "In meV per magnetic atom, the energy along c less that along b is made of +0.0092 from spin–orbit coupling in second variation with smearing, −0.0019 from removing the smearing and −0.0005 from the dipolar fields between the atoms (without a sample's shape). Half the change in each element's spin–orbit energy is Ni +0.0101, Ga −0.0003. That splits what two elements cause together equally between them, and would add up to the first part if second order were exact.", "Orbital moments are means over a site's atoms, projected on orthogonalised (Löwdin) atomic orbitals, in second variation, and positive where parallel to the atom's spin.", "The dipolar part is summed over the spin density of the run without spin–orbit coupling. It leaves out each atom's field on itself, taking an atom to be all the points that lie nearest to it. With touching spheres as the atoms, it would be −0.0004 meV per magnetic atom, in place of −0.0005.", "In its projected form, r²SCAN sees the spin density only along the direction that is being tested, so a tilt of the spins away from that direction has no exchange field.", "The finest k-mesh has 5,184 points. The directions' energies are summed on it by tetrahedra, which have no smearing but converge more slowly with the k-mesh. The density, the spin and orbital moments and the elements' shares have a Gaussian smearing of 0.1 eV. The PAW data and the cutoff, of 528 eV, are the defaults of the DFT code."]}, "run_times": {"this_property": ["r²SCAN single point (6 atoms, 648 k-points, spin-polarised): 18 s on 4 vCPUs (Intel Xeon).", "NumPy and SciPy, dipolar sum over the spin density: 3 s on 4 vCPUs (Intel Xeon).", "r²SCAN single point with force-theorem magnetic anisotropy, continued from the converged state (6 atoms, 648 k-points, 5,184-point k-mesh for the non-self-consistent bands, spin-polarised): 2.4 min on 4 vCPUs (Intel Xeon).", "Together these used 11 vCPU-minutes."]}}